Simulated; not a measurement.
{"conductor": "IrAl (CsCl type)", "fault": "a fault with a vector of about [0.34 -0.32 0.29], which began as the antiphase boundary on (1 2 1), with the vector 1/2[1 -1 1]", "series": ["Planar faults in IrAl (CsCl type)", "The antiphase boundary on (1 2 1), with the vector 1/2[1 -1 1], in CsCl type conductors"], "method_of_the_energies": "Plane-wave PAW DFT in our DFT code, at 0 K, without vibrations or spin–orbit coupling. The periodic cell has 60 atoms, and two faults about 19 Å apart, which an inversion makes alike. r²SCAN relaxed its atoms (to 0.015 eV/Å, on a coarser mesh, and without the program's test for saddles) and its third vector. The energies are single points on a mesh of 536 k-points in the whole zone, in 2 layers along the normal, with a Gaussian smearing of 0.15 eV extrapolated to none, and with the search for lower electronic states on. Those in PBEsol and RPBE are on r²SCAN's structures, scaled evenly to each method's own bulk volume. The plane waves fade out smoothly around 570 eV in r²SCAN, 450 eV in PBEsol and 450 eV in RPBE. The fault's energy is the excess over the perfect crystal, on the same k-points in the plane, so that much of their error cancels.", "method_of_the_resistance": "Landauer transmission at zero bias between two semi-infinite perfect crystals, from plane-wave PAW DFT in our DFT code, in r²SCAN, PBEsol, LAK (the meta-GGA of Lebeda, Aschebrock and Kümmel) and PBEsol+SOC (with spin–orbit coupling), all on one structure. The junction's potential comes from a slab of 80 atoms, with about 15 Å or more of each crystal, k-points that span 38 Å or more, a Gaussian smearing of 0.1 eV and no search for lower electronic states. The program then solved that slab again with Fermi–Dirac occupations at 300 K, on k-points that it chose for an error of 2% in the resistance (576 inequivalent ones in r²SCAN, where the table of runs counts the first run's). Each crystal's potential comes from a bulk run of its own. The plane waves fade out smoothly around 570 eV in r²SCAN, 330 eV in PBEsol, 570 eV in LAK and 330 eV in PBEsol+SOC. The conductance per area, G, is averaged over the electrons' energies at 300 K, with the atoms at rest, and is summed over 1,527 inequivalent k-points in r²SCAN, which the program refined. With G₁ and G₂ the perfect crystals' ballistic conductances, the specific resistance is 1/G − (1/G₁ + 1/G₂)/2, a formula that takes the arriving electrons' directions to be randomised. 1 fΩ m² is 10⁻¹⁵ Ω m². The junction is one fault of the periodic cell, cut midway to the next on each side, and not relaxed again.", "structure_found_by": "The crystal above a plane was moved by the vector. r²SCAN relaxed that from a shaken start, in its smallest repeat. So it's the sharp fault, with no search for a wider or rebuilt one.", "tests": "For four faults in Cu, Ru and NiAl, a cell about 1.5 times as long, on finer meshes, changed the energy by under 1% and the resistance by under 3%. On 15 ordered grain boundaries in 11 conductors, 25 Å of each crystal in the slab changed the resistance by at most 0.5%. As a second code, SIESTA with TBtrans repeated 21 of our smaller general boundaries and faults in PBEsol, on the same structures and by the same formula. Of those, 9 had guests, and all were drawn at random. Our DFT code's whole resistance differed from SIESTA's by a median 0.9%, and by at most 19%.", "lab_check": "We found no usable measurement of the resistance of a boundary or fault in such a compound. On elemental metals' clean boundaries this method missed its lab check, as in earlier studies, since real polycrystals resisted up to several times as much. These energies haven't been compared with measurements.", "geometry": {"r²SCAN_lattice_constants_A": [2.994, 2.994, 2.994], "further_slide_as_it_relaxed_A": 1.0}, "doubts": ["Some of these results are doubtful; see the notes after them."], "energy_J_m2": {"r²SCAN": 1.132, "PBEsol": 1.045, "RPBE": 0.922}, "resistance": {"r²SCAN": {"specific_resistance_fOhm_m2": 6.03, "conductance_per_fOhm_m2": 0.1082, "perfect_crystal's_ballistic_conductance_per_fOhm_m2": 0.311, "percent_of_channels_reflected": 65.3, "program's_estimate_of_the_k_sum's_error_in_the_conductance_percent": 1.4}, "PBEsol": {"specific_resistance_fOhm_m2": 4.97, "conductance_per_fOhm_m2": 0.1247, "perfect_crystal's_ballistic_conductance_per_fOhm_m2": 0.329, "percent_of_channels_reflected": 62.0, "program's_estimate_of_the_k_sum's_error_in_the_conductance_percent": 1.3}, "LAK": {"specific_resistance_fOhm_m2": 8.15, "conductance_per_fOhm_m2": 0.08554, "perfect_crystal's_ballistic_conductance_per_fOhm_m2": 0.282, "percent_of_channels_reflected": 69.7, "program's_estimate_of_the_k_sum's_error_in_the_conductance_percent": 1.5}, "PBEsol+SOC": {"specific_resistance_fOhm_m2": 6.99, "conductance_per_fOhm_m2": 0.09762, "perfect_crystal's_ballistic_conductance_per_fOhm_m2": 0.307, "percent_of_channels_reflected": 68.2, "program's_estimate_of_the_k_sum's_error_in_the_conductance_percent": 1.5}}, "its_range_across_methods_as_percent_of_their_mean": 48.6, "resistivity_that_one_such_fault_across_a_line_every_10_nm_would_add_uOhm_cm": {"r²SCAN": 60.3, "PBEsol": 49.7, "LAK": 81.5, "PBEsol+SOC": 69.9}, "copper_by_the_same_methods": {"of": "the mean of six asymmetric high-angle grain boundaries", "specific_resistance_fOhm_m2": {"r²SCAN": 0.185, "PBEsol": 0.184, "LAK": 0.19}, "this_one's_over_that": {"r²SCAN": 33, "PBEsol": 27, "LAK": 43}}, "the_fault": {"about": "In r²SCAN, against the perfect crystal with as many atoms. An atom is disturbed if its dozen or so nearest neighbours lie, as a root mean square, over 0.26 Å from their places on either side, where one of the wrong element counts as missing.", "repeat's_area_A2": 21.9, "excess_volume_A3_per_A2": 0.29, "disturbed_atoms_per_nm2": 36.4, "thickness_of_their_layer_A": 4.1, "change_in_pairs_within_2.79_A_per_nm2": {"Al–Al": 9.1, "Al–Ir": -27.3, "Ir–Ir": 0.0}, "shortest_distances_A": {"Al–Al": {"here": 2.69, "in_the_bulk": 2.99}, "Al–Ir": {"here": 2.51, "in_the_bulk": 2.59}, "Ir–Ir": {"here": 2.82, "in_the_bulk": 2.99}}, "roomiest_hole's_distance_to_its_atoms_A": {"here": 1.93, "in_the_bulk": 1.67}}, "structure": {"repeat_in_the_plane_A": [[4.2336, 0.0, 0.0], [0.0, 5.1851, 0.0]], "lower_crystal": {"fills_the_heights_below_A": -0.611, "vectors_A": [[-4.2336, 0.0, 0.0], [0.0, -5.1851, 0.0], [2.1168, 1.7284, 1.2221]], "atoms_A": [["Ir", 0.0, 1.728, -2.444], ["Al", 0.0, 2.593, 0.0]]}, "atoms_between_A": [["Al", 0.0, 2.593, 0.0], ["Ir", 0.0, 0.0, 0.0], ["Ir", 2.116, 1.725, 1.217], ["Al", 2.116, 4.317, 1.225], ["Ir", -0.001, 3.453, 2.432], ["Al", 0.0, 0.856, 2.446], ["Ir", 2.117, 5.173, 3.651], ["Al", 2.116, 2.583, 3.674], ["Ir", -0.002, 1.714, 4.849], ["Al", 0.004, 4.308, 4.912], ["Ir", 2.122, 3.434, 6.081], ["Al", 2.116, 0.848, 6.138], ["Ir", 0.014, 0.012, 7.28], ["Al", 0.052, 2.596, 7.347], ["Ir", 2.248, 1.743, 8.534], ["Al", 2.057, 4.295, 8.588], ["Al", 4.179, 2.527, 10.032], ["Ir", 3.988, 5.079, 10.086], ["Al", 1.95, 4.226, 11.273], ["Ir", 1.988, 1.625, 11.34], ["Al", 4.12, 0.79, 12.482], ["Ir", 4.113, 3.389, 12.539], ["Al", 1.999, 2.515, 13.708], ["Ir", 2.004, 5.109, 13.771], ["Al", 4.12, 4.24, 14.946], ["Ir", 4.119, 1.649, 14.969], ["Al", 2.003, 0.782, 16.174], ["Ir", 2.004, 3.37, 16.188], ["Al", 4.12, 2.506, 17.395], ["Ir", 4.12, 5.098, 17.403], ["Al", 2.002, 4.231, 18.62], ["Ir", 2.002, 1.638, 18.62]], "upper_crystal": {"fills_the_heights_above_A": 19.231, "vectors_A": [[-4.2336, 0.0, 0.0], [0.0, -5.1851, 0.0], [2.1168, 1.7284, 1.2221]], "atoms_A": [["Ir", 2.002, -1.819, 16.176], ["Al", 2.002, -0.954, 18.62]]}}, "notes_on_the_results": {"doubts": ["Its two sides slid by a further 1.0 Å, so its vector is now about [0.34 -0.32 0.29] in the conventional cell's three vectors, and its values aren't those of the ideal antiphase boundary."]}, "run_times": ["r²SCAN relaxation of the bulk, in our DFT code (2 atoms): 7 s on 16 vCPUs (AMD EPYC).", "r²SCAN relaxation of the faulted cell, in our DFT code (60 atoms): 183 s on 16 vCPUs (AMD EPYC).", "r²SCAN single points of the grains' perfect crystals, in our DFT code, 2 runs (2 atoms): 26 to 301 s each on 16 vCPUs (Intel Xeon, Intel Xeon 6975P-C).", "r²SCAN single point of the bicrystal, in our DFT code (60 atoms): 44 s on one H100.", "PBEsol relaxation of the bulk, in our DFT code (2 atoms): 7 s on one H200.", "PBEsol single point of the bicrystal, in our DFT code (60 atoms): 199 s on 32 vCPUs (AMD EPYC).", "PBEsol single points of the grains' perfect crystals, in our DFT code (2 atoms): 172 s on 16 vCPUs (AMD EPYC).", "RPBE relaxation of the bulk, in our DFT code (2 atoms): 13 s on one H200.", "RPBE single point of the bicrystal, in our DFT code (60 atoms): 985 s on 32 vCPUs (Intel Xeon).", "RPBE single points of the grains' perfect crystals, in our DFT code (2 atoms): 101 s on 16 vCPUs (AMD EPYC 9755).", "r²SCAN transmission in our DFT code (80 atoms): 364 s on one H100.", "PBEsol transmission in our DFT code (80 atoms): 180 s on one H100.", "LAK transmission in our DFT code (80 atoms): 364 s on one H100.", "PBEsol+SOC transmission in our DFT code (80 atoms): 1,781 s on one H100."]}